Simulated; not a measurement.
{"series": "Ions by the loss of CO from CoF(CO)ₙ, in the gas", "what_changes": "the number of CO ligands, n", "about": "These values are gathered from the members' own records, and the series may have further members that aren't given here. A pair of members is compared in the methods that have both. The methods disagree on it if two put it in opposite orders, each by more than any stated margin, and it's otherwise too close to tell if one is within that margin. Signs are counted likewise. A percentage is null where the mean size is within the margin. Agreement between methods doesn't show that they're right.", "quantities": [{"quantity": "the threshold at 0 K of dissociative ionisation, in eV", "methods_and_checks": ["A threshold is the least energy that an electron has to bring for the parts at rest, with no barrier or resonance calculated, and a negative one means that the step gives out energy. Single points in PySCF, in a triple-zeta basis with diffuse functions (quadruple zeta for CCSD(T)), on ωB97X-D3(BJ) structures, with a shared spin–orbit shift and, unless the value is vertical, zero-point energy. A member may never have been made. Each ion has the lowest form that any start reached. Other isomers weren't searched for, and may lie lower. The check that follows covers only the members that are marked as within it. On 16 measured thresholds of dissociative ionisation (of halomethanes, three hydrides and three carbonyls), ωB97M-V is off by a mean of 0.25 eV (2.1%), which passes the limit of 3% that was set beforehand, as do its trends."], "members": [{"member": "e⁻ + CoF(CO) → CoF⁺ + CO + 2 e⁻", "note": "CCSD(T) is unsure, since its triples move it by 0.67 eV for this value.", "ωB97M-V": 10.37, "PBE0-D3(BJ)": 10.67, "r²SCAN-D4": 11.27, "B2GP-PLYP-D3(BJ)": 11.01, "CCSD(T)": 10.63}, {"member": "e⁻ + CoF(CO)2 → CoF(CO)⁺ + CO + 2 e⁻", "note": "CCSD(T) is unsure, since its triples move it by 0.79 eV for this value. In the reference determinant of B2GP-PLYP-D3(BJ), CoF(CO)2 is a mixture of spins (⟨S²⟩ is 2.24, against 2.00 for a pure triplet), which makes B2GP-PLYP-D3(BJ) less sure.", "ωB97M-V": 9.45, "PBE0-D3(BJ)": 9.78, "r²SCAN-D4": 10.51, "B2GP-PLYP-D3(BJ)": 9.81, "CCSD(T)": 9.7}, {"member": "e⁻ + CoF(CO)3 → CoF(CO)2⁺ + CO + 2 e⁻", "note": "The methods disagree on the spin of CoF(CO)3: the singlet is lower in B2GP-PLYP-D3(BJ), by up to 0.28 eV. The relaxed CoF(CO)3 is taken as the triplet in every method. ωB97M-V is 0.43 eV from CCSD(T) for this value, so the main value is unsure. Its own record has more doubts.", "ωB97M-V": 9.07, "PBE0-D3(BJ)": 9.46, "r²SCAN-D4": 10.23, "B2GP-PLYP-D3(BJ)": 9.6, "CCSD(T)": 9.5}], "agreement": {"margin": 0.05, "all methods": {"on_each_member's_sign": {"agree": 3, "disagree": 0}, "on_each_pair's_order": {"agree": 3, "disagree": 0}}, "PBE0-D3(BJ) against ωB97M-V": {"on_each_member's_sign": {"agree": 3, "disagree": 0}, "on_each_pair's_order": {"agree": 3, "disagree": 0}, "mean_difference": 0.34, "mean_absolute_difference_as_percent_of_the_mean_size": 3.5, "mean_absolute_difference_in_changes_between_members_as_percent_of_their_mean_size": 6.9}, "r²SCAN-D4 against ωB97M-V": {"on_each_member's_sign": {"agree": 3, "disagree": 0}, "on_each_pair's_order": {"agree": 3, "disagree": 0}, "mean_difference": 1.04, "mean_absolute_difference_as_percent_of_the_mean_size": 10.8, "mean_absolute_difference_in_changes_between_members_as_percent_of_their_mean_size": 20.0}, "B2GP-PLYP-D3(BJ) against ωB97M-V": {"on_each_member's_sign": {"agree": 3, "disagree": 0}, "on_each_pair's_order": {"agree": 3, "disagree": 0}, "mean_difference": 0.51, "mean_absolute_difference_as_percent_of_the_mean_size": 5.3, "mean_absolute_difference_in_changes_between_members_as_percent_of_their_mean_size": 21.5}, "CCSD(T) against ωB97M-V": {"on_each_member's_sign": {"agree": 3, "disagree": 0}, "on_each_pair's_order": {"agree": 3, "disagree": 0}, "mean_difference": 0.313, "mean_absolute_difference_as_percent_of_the_mean_size": 3.3, "mean_absolute_difference_in_changes_between_members_as_percent_of_their_mean_size": 13.8}}}, {"quantity": "the threshold at 0 K of dissociative attachment, with the electron on what remains, in eV", "methods_and_checks": ["A threshold is the least energy that an electron has to bring for the parts at rest, with no barrier or resonance calculated, and a negative one means that the step gives out energy. Single points in PySCF, in a triple-zeta basis with diffuse functions (quadruple zeta for CCSD(T)), on ωB97X-D3(BJ) structures, with a shared spin–orbit shift and, unless the value is vertical, zero-point energy. A member may never have been made. Each ion has the lowest form that any start reached. Other isomers weren't searched for, and may lie lower. Thresholds of attachment aren't checked against measurements."], "members": [{"member": "e⁻ + CoF(CO) → CoF⁻ + CO", "ωB97M-V": 0.24, "PBE0-D3(BJ)": 0.56, "r²SCAN-D4": 0.94, "B2GP-PLYP-D3(BJ)": 0.96, "CCSD(T)": 0.47}, {"member": "e⁻ + CoF(CO)2 → CoF(CO)⁻ + CO", "note": "In the reference determinant of B2GP-PLYP-D3(BJ), CoF(CO)2 is a mixture of spins (⟨S²⟩ is 2.24, against 2.00 for a pure triplet), which makes B2GP-PLYP-D3(BJ) less sure. In ωB97M-V, CoF(CO)⁻ is a mixture of spins (⟨S²⟩ is 1.01, against 0.75 for a pure doublet), and no energy is corrected for that.", "ωB97M-V": -0.67, "PBE0-D3(BJ)": -0.52, "r²SCAN-D4": -0.58, "B2GP-PLYP-D3(BJ)": -0.25, "CCSD(T)": -0.88}, {"member": "e⁻ + CoF(CO)3 → CoF(CO)2⁻ + CO", "note": "The methods disagree on the spin of CoF(CO)3: the singlet is lower in B2GP-PLYP-D3(BJ), by up to 0.28 eV. The relaxed CoF(CO)3 is taken as the triplet in every method. In the reference determinant of B2GP-PLYP-D3(BJ), CoF(CO)3 is a mixture of spins (⟨S²⟩ is 2.27, against 2.00 for a pure triplet), which makes B2GP-PLYP-D3(BJ) less sure. Its own record has more doubts.", "ωB97M-V": -0.62, "PBE0-D3(BJ)": -0.69, "r²SCAN-D4": -0.89, "B2GP-PLYP-D3(BJ)": -0.59, "CCSD(T)": -0.9}], "agreement": {"margin": 0.05, "all methods": {"on_each_member's_sign": {"agree": 3, "disagree": 0}, "on_each_pair's_order": {"agree": 2, "disagree": 0, "too_close_to_tell": 1}}, "PBE0-D3(BJ) against ωB97M-V": {"on_each_member's_sign": {"agree": 3, "disagree": 0}, "on_each_pair's_order": {"agree": 2, "disagree": 0, "too_close_to_tell": 1}, "mean_difference": 0.133, "mean_absolute_difference_as_percent_of_the_mean_size": 35.3, "mean_absolute_difference_in_changes_between_members_as_percent_of_their_mean_size": 42.9}, "r²SCAN-D4 against ωB97M-V": {"on_each_member's_sign": {"agree": 3, "disagree": 0}, "on_each_pair's_order": {"agree": 2, "disagree": 0, "too_close_to_tell": 1}, "mean_difference": 0.173, "mean_absolute_difference_as_percent_of_the_mean_size": 69.3, "mean_absolute_difference_in_changes_between_members_as_percent_of_their_mean_size": 106.6}, "B2GP-PLYP-D3(BJ) against ωB97M-V": {"on_each_member's_sign": {"agree": 3, "disagree": 0}, "on_each_pair's_order": {"agree": 2, "disagree": 0, "too_close_to_tell": 1}, "mean_difference": 0.39, "mean_absolute_difference_as_percent_of_the_mean_size": 76.5, "mean_absolute_difference_in_changes_between_members_as_percent_of_their_mean_size": 75.8}, "CCSD(T) against ωB97M-V": {"on_each_member's_sign": {"agree": 3, "disagree": 0}, "on_each_pair's_order": {"agree": 2, "disagree": 0, "too_close_to_tell": 1}, "mean_difference": -0.0867, "mean_absolute_difference_as_percent_of_the_mean_size": 47.1, "mean_absolute_difference_in_changes_between_members_as_percent_of_their_mean_size": 56.0}}}]}